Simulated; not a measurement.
{"formula": "PbMg3Cl8", "space_group": "R-3m", "property": "relaxed structure and formation energy", "method": {"name": "r²SCAN+rVV10", "program": "dft", "known_error": "On layered crystals in our tests, it missed measured formation enthalpies by 0.08 eV per atom and volumes by 1.9% on average. Its competing phases and elements may have used any of our builds. Put on one zero, their energies agreed within 0.13 meV per atom in nine of ten, but about one magnetic run in fifty ended in another state."}, "notes": ["The values with spin–orbit coupling rest on a further run, with no atom moved. All the others leave it out. In our tests on four compounds of Pb, formation energies lay 0.12 eV per atom below measured enthalpies on average without the coupling, and 0.03 below with it.", "The hull is built from a list of measured and predicted phases of these elements, in the same method. Most of those were relaxed by a learned potential and then loosely by DFT, which in a few left the potential's cell as it was.", "Without spin–orbit coupling, which lowers free atoms of Tl, Pb, Bi and Po, the cohesive energy is too high.", "A label such as Cl1 counts that element's sites, in the structure's order.", "The formation energy is relative to fcc Pb, hcp Mg and Cl₂ molecules.", "Our list of phases has no other structure of this formula, so none was compared.", "Without spin–orbit coupling, the gap in r²SCAN+rVV10 of a halide of Tl or Pb is typically about 10% too narrow.", "With spin–orbit coupling a gap in r²SCAN+rVV10 is usually too narrow, so it needn't be nearer the real one than the gap without."], "structure": {"cell": {"a": 7.672, "c": 17.321}, "sites": [["Pb", "3a", 0, 0, 0], ["Mg", "9e", 0.5, 0, 0], ["Cl", "6c", 0, 0, 0.2538], ["Cl", "18h", 0.1485, 0.8515, 0.587]], "relaxed_in": "r²SCAN+rVV10", "before_relaxation": {"source": "a calculated one from the Alexandria database", "space_group": "C2/m", "cell": {"a": 13.432, "b": 7.76, "c": 7.934, "beta": 125.42}, "sites": [["Pb", "2a", 0, 0, 0], ["Mg", "2b", 0, 0.5, 0], ["Mg", "4e", 0.25, 0.25, 0], ["Cl", "4i", 0.2587, 0, 0.2162], ["Cl", "4i", 0.2611, 0, 0.7884], ["Cl", "8j", 0.0182, 0.2769, 0.7835]]}}, "values": {"formation_energy_eV_per_atom": -1.967, "energy_above_hull_meV_per_atom": 71, "cohesive_energy_eV_per_atom": 3.55, "band_gap_eV": 4.21, "gap_is_direct": false, "least_direct_gap_eV": 4.73, "density_g_per_cm3": 3.18, "volume_Å3_per_atom": 24.52, "magnetic_order": "none", "formation_energy_with_spin_orbit_eV_per_atom": -1.941, "band_gap_with_spin_orbit_eV": 3.61, "least_direct_gap_with_spin_orbit_eV": 4.07, "dimensions_of_bonding": 2, "is_polar": false, "nearest_neighbours_Å": {"Mg–Cl": 2.52, "Pb–Cl": 2.82}, "neighbours": {"Pb": "6 Cl at 2.82 Å [PbCl₆ octahedron, angles 82 to 98°]", "Mg": "6 Cl (4 at 2.52 and 2 at 2.61 Å) [MgCl₆ octahedron, angles 83 to 97°]", "Cl1": "3 Mg at 2.61 Å", "Cl2": "2 Mg at 2.52 Å (99° apart) and 1 Pb at 2.82 Å"}, "shortest_distances_of_other_pairs_Å": {"Pb–Mg": 3.84, "Mg–Mg": 3.84}, "lowest_mixture_of_other_formulas": [{"formula": "MgCl2", "space_group": "R-3m", "share_of_atoms": 0.75, "formation_energy_eV_per_atom": -2.229, "structure_is_from": "the Materials Project"}, {"formula": "PbCl2", "space_group": "Pnma", "share_of_atoms": 0.25, "formation_energy_eV_per_atom": -1.464, "structure_is_from": "the Materials Project"}], "energy_above_that_mixture_meV_per_atom": 71}, "notes_on_the_results": {"notes": ["DFT reaches this structure both by itself and after a learned potential has taken the relaxation's first steps. No distortion of lower symmetry was looked for, except any that an order of spins or orbitals brings, so the crystal may be unstable against one.", "The crystal's relaxation began in space group C2/m with 12 atoms in the primitive cell, and ended within 0.03 Å of the higher symmetry of space group R-3m.", "Through its 6 Cl, Pb shares edges with 6 Mg. Through its 6 Cl, Mg shares edges with 2 Pb and 4 Mg.", "The strongest bonds, judged by their lengths, form layers, and the shortest contact between those is Cl–Cl at 3.60 Å.", "No moments survive from a start with parallel spins.", "The band gap is indirect, from a point near k = (0.38, 0.37, 0) to Γ. The least direct gap lies at the zone-boundary point k = (0.5, 0, 0.5). Here k is in the reciprocal axes of the conventional cell."]}, "run_times": {"relaxation_and_ground_state": ["The learned potential PET-MAD, first guess at the structure, which DFT may not use (12 atoms): 9 s on 4 vCPUs (AMD EPYC).", "r²SCAN+rVV10 single point, 3 runs (12 atoms): from 9 s (24 k-points) to 24 s (3×3×3 k-mesh, spin-polarised) on 4 vCPUs (Intel Xeon), summing to 53 s.", "r²SCAN+rVV10 relaxation, 4 runs (12 atoms): from 5 s (24 k-points, 6 steps) to 9 s (3×3×3 k-mesh, 7 steps) on 16 vCPUs, summing to 28 s.", "r²SCAN+rVV10 single point with band energies, 2 runs (12 atoms, 36 k-points): 4 s (bands at 78 k-points) and 8 s (bands at 72 k-points) on 16 vCPUs.", "r²SCAN+rVV10 single point with band energies (12 atoms, 36 k-points, bands at 15 k-points): 13 s on 4 vCPUs (Intel Xeon).", "r²SCAN+rVV10+SOC single point with band energies, 2 runs (12 atoms, 24 k-points): 11 s (bands at 10 k-points) and 19 s (with a search for the band edges over many further k-points) on 16 vCPUs (Intel Xeon).", "Together these used 24 vCPU-minutes."]}}